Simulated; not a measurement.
{"formula": "LaRuAl5", "space_group": "P4/mmm", "property": "optical response and colour of a metal", "method": {"name": "r²SCAN", "program": "dft", "known_error": "In our tests on 21 metals, its reflectance near 633 nm missed the measured one by 4 percentage points in the median, but by 19 to 28 in copper, TiN and AuAl₂, and in an earlier test by 38 in VN."}, "notes": ["The spectrum is that of independent particles, without local fields or spin–orbit coupling. The free electrons' damping isn't calculated, but taken as 0.1 eV. The transitions between bands are smeared by 0.1 eV, and their lifetimes, which would smooth peaks and dips, are left out.", "A reflectance is a flat surface's at normal incidence, and the colour is that of its mirror reflection in daylight. They and ε are means over polarisations. The film is free-standing and has that mean ε, and the sunlight is AM1.5G. The sphere is far smaller than the wavelength, and a value for a range is a mean over photon energy. The dip is the lowest clear local minimum from 390 to 750 nm, and its place is only rough.", "r²SCAN misplaces the f levels of La, so the transitions from or to them are unreliable.", "The lowest plasmon is taken as the first energy at which ε₁ rises through zero with an ε₂ under 2, or under 5 if that zero is sharp. The strongest peak of energy loss can lie far higher. Over 8 eV ε₁ often grazes zero, so the plasmon can be many eV wide, and another zero could have counted. Its energy hasn't been tested against measurement."], "structure": {"cell": {"a": 4.368, "c": 7.149}, "sites": [["La", "1a", 0, 0, 0], ["Ru", "1b", 0, 0, 0.5], ["Al", "1c", 0.5, 0.5, 0], ["Al", "4i", 0, 0.5, 0.316]], "relaxed_in": "r²SCAN", "starting_structure": "a calculated one from the Open Quantum Materials Database"}, "values": {"unscreened_plasma_energy_of_free_electrons_eV": 4.56, "least_unscreened_plasma_energy_over_polarisations_eV": 3.71, "polarisation_of_plasmon_and_onset": "across c", "lowest_plasmon_eV": 15.01, "interband_onset_eV": null, "reflectance_percent": {"450 nm": 50, "550 nm": 47, "633 nm": 48, "650 nm": 49}, "permittivity_at_633_nm": {"ε1": 0.69, "ε2": 14}, "dip_in_reflectance": {"wavelength_nm": 580, "reflectance_percent": 45}, "interband_ε2": {"0.5 eV": 57, "0.75 eV": 25, "1 eV": 26, "1.25 eV": 26, "1.5 eV": 18, "2 eV": 14, "3 eV": 15, "5 eV": 7.8}, "colour_CIELAB": {"L*": 74, "a*": 1, "b*": -2, "C*": 3}, "sunlight_absorbed_by_an_opaque_piece_percent": 44, "daylight_through_a_10_nm_film_percent": 29, "width_of_hyperbolic_range_eV": 0.0, "absorption_of_a_small_sphere_in_water_um2_per_um3": {"400 to 700 nm": 16, "700 to 1350 nm": 6.5}, "mean_interband_ε2_from_800_to_2500_nm": 27}, "ground_state": {"method": "r²SCAN", "program": "dft", "energy_above_hull_meV_per_atom": 133, "magnetic_order": "none"}, "notes_on_the_results": {"notes": ["The free electrons' plasma energy is 4.56 eV (4.9 across c and 3.7 along c). The plasmon is given for light polarised across c, where the crystal conducts best. That polarisation's ε₁ first rises through zero at 2.03 eV, but with an ε₂ of 13 that is too damped to count as a plasmon. The lowest zero that is sharp, or has little loss, is the plasmon at 15.01 eV.", "Up to 8 eV, the mean ε₂ of the transitions between bands has local peaks of 65 at 0.4 eV and 13 at 5.2 eV. For light polarised across c, the ε₂ of the transitions between bands is already over 1 at 0.3 eV, the lowest energy that is looked at, so no onset is given. A clear window, in which it stays under 1 just above the plasmon, is looked for only where the plasmon lies under 5 eV.", "At 633 nm, by axis, ε is −1.1 + 13i across c and 4.2 + 17i along c.", "Between 0.5 and 5 eV, a small sphere of it in water absorbs with its most prominent peak at 4.36 eV, where its cross-section for each volume is 62 μm² per μm³ and ε is −3.2 + 6.2i for the polarisation that absorbs most. The sphere's plasmon needs ε₁ near −3.5 and a small ε₂.", "From 1.42 eV to 2.03 eV, ε₁ is negative for one polarisation and positive for another, and that is the widest of several such stretches. But to count as hyperbolic it has to be larger in size than ε₂ in both, and no such range is 0.05 eV wide. Within that stretch it comes nearest at 1.85 eV, where ε is −2.7 + 14i across c and 3.3 + 18i along c."]}, "run_times": {"this_property": ["r²SCAN single point with independent-particle optics (7 atoms, 400 k-points, 100-point k-mesh for the optics, 80 bands, k·p interpolation between the k-points): 44 s on 4 vCPUs (Intel Xeon)."]}}